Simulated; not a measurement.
{"subject": "A step of wet etching: the Si–Si bond of Si(SiH₃)F₂–SiH₃, attacked in water by HF, with 2 further water molecules", "context": "The cluster is a free molecule that stands for one site of silicon, with no lattice to hold it. The etchant is met in dilute HF. Clusters and etchants are crossed systematically, so this needn't be a workable etch, and one step's rate isn't a film's etch rate.", "cluster_smiles": "F[Si:1](F)([SiH3])[SiH3:2]", "etchant_smiles": "[FH:3]", "numbered_atoms": "1 is the centre, 2 leaves it, and 3 or an atom like it attacks. Protons on N, O, S and halogens are free to move, so the names are of the starting forms.", "total_charge": 0, "method": {"search": "A learned potential (OrbMol-v2), with a correction for the solvent that we fitted to DFT, searched at random for the complexes, intermediates and saddles, with protons passing directly or by way of the other molecules. It kept only paths on which the named etchant breaks the named bond, though a water may bind the centre too, and which leave the cluster's other bonds whole. So an attack by another of the molecules, on another bond or on a capping group may be faster. Most of that search ran on a quicker network that we taught to copy the potential, which then refined the lowest. All structures are closed shells, so no path by way of radicals, or of the solid's own electrons and holes, was searched.", "structures_and_vibrations": "B3LYP-D4 in PySCF, in a C-PCM continuum of water with SMD's radii (but at least 2 Å for metals), then converged the lowest candidates, followed each saddle downhill to both its ends by relaxations in short steps, and gave the vibrations, by differences of its forces. Its basis is def2-SVP on H to F, and def2-TZVP on heavier atoms without the main groups' f functions, with diffuse functions on N, chalcogens and halogens. Every structure, vibration and energy here is from DFT or beyond. ", "energies": "Final energies are single points by PySCF, in the def2-TZVPD basis with density fitting, in SMD's continuum of water at 25 °C, with SMD18's radii for Br and I and at least 2 Å for each metal. Elements past Kr have def2's scalar-relativistic core potentials, and there is no other relativity, no spin–orbit coupling and no counterpoise correction. The second continuum is C-PCM, with 1.2 times the van der Waals radii (1.32 Å for H, and at least 2.4 Å for metals) and no surface tensions. The values in a vacuum are on the same structures. There most ions with two or more negative charges don't bind their last electrons, which only the basis holds in. CCSD(T) is a composite estimate of its basis limit in a vacuum, with ωB97M-V's solvation energy added: Hartree–Fock in quadruple zeta, MP2's correlation extrapolated from triple and quadruple zeta (both by PySCF), and Psi4's DLPNO-CCSD(T) less its local MP2 in triple zeta, with its normal cut-offs, but for a tight one on pairs and looser ones on triples. The bases are jun-cc-pV(n+d)Z for H, B to F and Al to Cl, cc-pwCVnZ for the d block, and aug-cc-pwCVnZ less its highest diffuse shell for the heavier p block, with core potentials from Cu on. The d block's outer cores and the heavier p block's d shells are correlated, and other cores are frozen. On 14 small reactions of ours, the local approximation was 0.014 eV (0.6% of their mean size) from canonical CCSD(T) on average, and at most 0.04 eV (3%), and bound every complex a little too weakly.", "charges_and_bond_orders": "Charges, Wiberg's bond orders (both in intrinsic atomic orbitals) and frontier levels are ωB97M-V's in SMD. Atoms are numbered by their lines in that point's own structure, and angles are in degrees.", "free_energies": "A free energy adds to each method's energy the zero-point and thermal terms of a rigid rotor and harmonic oscillator, with Grimme's free-rotor entropy for soft modes, at 1 mol/L. Each state is the lowest arrangement that was found for it, with no symmetry number or entropy of conformers, so values are for one bond. Changes of conformer and of hydrogen bonds, the moves of protons away from an intermediate's centre or within the reactants' and products' complexes, and a metal's uptake of water are all taken to be fast.", "barriers_and_rates": "The barrier is the largest rise in free energy along the path, from the separate reactants, their complex, or any intermediate that is reached before that rise's top. B3LYP-D4, with estimated thermal terms, judges which minima off the path are so reached. But where such a minimum seemed deep enough to raise the barrier, and its way in lay within about 30 kJ/mol of that top, ωB97M-V at 25 °C settles it for all methods. Every method's barrier is along the path that is lowest by ωB97M-V, which needn't be its own lowest. Rates are Eyring's, with no tunnelling or recrossing. The continuum is that of pure water at 25 °C at every temperature, which is a rough stand-in for a hot or concentrated bath, and its own entropy is counted in the energy. Bringing molecules together costs a gas's entropy here, so a barrier from the separate reactants probably grows too fast with temperature, by roughly 15 kJ/mol in 100 K, and these rates give no reliable activation energy."}, "known_errors": "These calculations missed their check against measurements, in every method. On 31 measured rates of molecules in water, ωB97M-V's barriers are 13 kJ/mol (17%) off on average, which is over a hundredfold in rate. It orders 49 of 53 clearly different pairs of molecules' rates rightly, but its differences are about as far off as the measured ones are large. Against 19 etch rates of Si, Ge and their compounds, each taken as one site's barrier, it's 27 kJ/mol (30%) off, and orders only 16 of 21 clear pairs rightly, so it doesn't predict selectivities. Its 22 activation energies are 30 kJ/mol (51%) too low on average. No molecule tested an oxidation, fluoride's attack on Si, or any bond of Si or Ge but Si–O, and nothing tested HfO₂, ZrO₂, a low-k film or any III–V compound but AlN. For Si–Si and Si–H bonds, ωB97M-V's barriers are 4 kJ/mol (5%) off on average against five etch rates of silicon, in baths with no oxidant. In our own tests, three new searches in place of the one, with an earlier and less thorough way of following them up, moved 102 barriers by 4 kJ/mol (6%) on average, 13 of them by over 10, and by at most 26. Converging and vibrating the structures again in a triple-zeta basis on every atom moved 21 smaller cases' barriers by 1.2 kJ/mol (1.4%) on average, and by at most 4. The forces leave out the grid's response. Adding it, on a finer grid, moved 34 structures' free energies by 0.3 kJ/mol on average (0.4% of a typical barrier), and by at most 3.", "separate_reactants": {"about": "The zero of every level is the cluster alone at 1 mol/L, and the etchant together with its waters at 1 mol/L, each in the continuum.", "cluster": {"centre": "Si2", "centre's_charge": 1.17, "centre's_neighbours": [{"atoms": "Si2–Si5", "group": "SiH₃, which leaves", "length_ang": 2.356, "bond_order": 0.94, "charge": 0.35}, {"atoms": "Si2–F1", "group": "F", "length_ang": 1.63, "bond_order": 0.62, "charge": -0.58, "hydrogen_bonds_accepted": 0, "angle_from_the_leaving_atom": 108}, {"atoms": "Si2–F3", "group": "F", "length_ang": 1.63, "bond_order": 0.62, "charge": -0.58, "hydrogen_bonds_accepted": 0, "angle_from_the_leaving_atom": 108}, {"atoms": "Si2–Si4", "group": "SiH₃", "length_ang": 2.356, "bond_order": 0.94, "charge": 0.35, "angle_from_the_leaving_atom": 120}], "highest_filled_eV": -9.652, "lowest_empty_eV": 0.825}, "etchant_with_its_waters": {"molecules": "HF + 2 H₂O", "highest_filled_eV": -11.916}}, "mechanism": "associative: the centre takes a new group, and the bond breaks afterwards", "lowest_path_found": [{"point": "the reactants' complex", "molecules": "Si₃H₆F₂ + HF + 2 H₂O", "free_energy_at_25_C_kJ_per_mol": {"ωB97M-V": 23.9, "PBE0-D3(BJ)": 27.8, "r²SCAN-D4": 21.6, "LC-ωPBE-D3(BJ)": 28.4, "CCSD(T)": 30.2, "ωB97M-V in C-PCM": 29.4}, "energy_without_thermal_terms_by_ωB97M-V_kJ_per_mol": -28.8, "centre": "Si2", "centre's_charge": 1.15, "centre's_neighbours": [{"atoms": "Si2–Si5", "group": "SiH₃, which leaves", "length_ang": 2.355, "bond_order": 0.94, "charge": 0.37}, {"atoms": "Si2–F1", "group": "F", "length_ang": 1.64, "bond_order": 0.6, "charge": -0.57, "hydrogen_bonds_accepted": 1, "angle_from_the_leaving_atom": 109}, {"atoms": "Si2–F3", "group": "F", "length_ang": 1.639, "bond_order": 0.6, "charge": -0.59, "hydrogen_bonds_accepted": 0, "angle_from_the_leaving_atom": 107}, {"atoms": "Si2–Si4", "group": "SiH₃", "length_ang": 2.355, "bond_order": 0.94, "charge": 0.36, "angle_from_the_leaving_atom": 122}]}, {"point": "saddle 1", "what": "Between the two ends of its descents, Si2–F6 forms and H15 moves from F6 to O7.", "unstable_mode_per_cm": "158i", "that_mode_mostly_changes": ["Si2–F6", "F6–H15", "O7–H15"], "free_energy_at_25_C_kJ_per_mol": {"ωB97M-V": 29.8, "PBE0-D3(BJ)": 34.0, "r²SCAN-D4": 24.9, "LC-ωPBE-D3(BJ)": 33.7, "CCSD(T)": 43.3, "ωB97M-V in C-PCM": 40.4}, "energy_without_thermal_terms_by_ωB97M-V_kJ_per_mol": -25.8, "centre": "Si2", "centre's_charge": 1.15, "centre's_neighbours": [{"atoms": "Si2–Si5", "group": "SiH₃, which leaves", "length_ang": 2.343, "bond_order": 0.94, "charge": 0.37}, {"atoms": "Si2–F1", "group": "F", "length_ang": 1.648, "bond_order": 0.59, "charge": -0.58, "hydrogen_bonds_accepted": 1, "angle_from_the_leaving_atom": 112}, {"atoms": "Si2–F3", "group": "F", "length_ang": 1.666, "bond_order": 0.55, "charge": -0.62, "hydrogen_bonds_accepted": 0, "angle_from_the_leaving_atom": 102}, {"atoms": "Si2–Si4", "group": "SiH₃", "length_ang": 2.343, "bond_order": 0.94, "charge": 0.36, "angle_from_the_leaving_atom": 125}, {"atoms": "Si2–F6", "group": "F", "length_ang": 2.255, "bond_order": 0.18, "charge": -0.61, "hydrogen_bonds_accepted": 1, "angle_from_the_leaving_atom": 77}], "other_changing_bonds": [{"atoms": "F6–H15", "length_ang": 1.222, "bond_order": 0.33}, {"atoms": "O7–H15", "length_ang": 1.135, "bond_order": 0.49}]}, {"point": "intermediate 1", "what": "an adduct", "molecules": "Si₃H₆F₃⁻ + H₃O⁺ + H₂O", "free_energy_at_25_C_kJ_per_mol": {"ωB97M-V": 26.9, "PBE0-D3(BJ)": 31.9, "r²SCAN-D4": 22.7, "LC-ωPBE-D3(BJ)": 31.6, "CCSD(T)": 41.5, "ωB97M-V in C-PCM": 43.9}, "energy_without_thermal_terms_by_ωB97M-V_kJ_per_mol": -33.6, "centre": "Si2", "centre's_charge": 1.19, "centre's_neighbours": [{"atoms": "Si2–Si5", "group": "SiH₃, which leaves", "length_ang": 2.35, "bond_order": 0.93, "charge": 0.33}, {"atoms": "Si2–F1", "group": "F", "length_ang": 1.668, "bond_order": 0.57, "charge": -0.58, "hydrogen_bonds_accepted": 1, "angle_from_the_leaving_atom": 116}, {"atoms": "Si2–F3", "group": "F", "length_ang": 1.711, "bond_order": 0.49, "charge": -0.65, "hydrogen_bonds_accepted": 0, "angle_from_the_leaving_atom": 96}, {"atoms": "Si2–Si4", "group": "SiH₃", "length_ang": 2.351, "bond_order": 0.93, "charge": 0.32, "angle_from_the_leaving_atom": 127}, {"atoms": "Si2–F6", "group": "F", "length_ang": 1.891, "bond_order": 0.34, "charge": -0.61, "hydrogen_bonds_accepted": 1, "angle_from_the_leaving_atom": 84}]}, {"point": "saddle 2", "what": "Between the two ends of its descents, Si2–Si5 breaks and H18 moves from O8 to Si5.", "unstable_mode_per_cm": "113i", "that_mode_mostly_changes": ["Si2–Si5", "Si5–H18"], "free_energy_at_25_C_kJ_per_mol": {"ωB97M-V": 89.2, "PBE0-D3(BJ)": 91.8, "r²SCAN-D4": 79.6, "LC-ωPBE-D3(BJ)": 105.3, "CCSD(T)": 105.2, "ωB97M-V in C-PCM": 107.9}, "energy_without_thermal_terms_by_ωB97M-V_kJ_per_mol": 35.9, "centre": "Si2", "centre's_charge": 1.54, "centre's_neighbours": [{"atoms": "Si2–Si5", "group": "SiH₃, which leaves", "length_ang": 3.015, "bond_order": 0.33, "charge": -0.15}, {"atoms": "Si2–F1", "group": "F", "length_ang": 1.65, "bond_order": 0.57, "charge": -0.61, "hydrogen_bonds_accepted": 0, "angle_from_the_leaving_atom": 171}, {"atoms": "Si2–F3", "group": "F", "length_ang": 1.623, "bond_order": 0.61, "charge": -0.58, "hydrogen_bonds_accepted": 0, "angle_from_the_leaving_atom": 74}, {"atoms": "Si2–Si4", "group": "SiH₃", "length_ang": 2.328, "bond_order": 0.93, "charge": 0.34, "angle_from_the_leaving_atom": 82}, {"atoms": "Si2–F6", "group": "F", "length_ang": 1.621, "bond_order": 0.61, "charge": -0.58, "hydrogen_bonds_accepted": 0, "angle_from_the_leaving_atom": 88}], "other_changing_bonds": [{"atoms": "Si5–H18", "length_ang": 2.31, "bond_order": 0.13}]}, {"point": "the products' complex", "molecules": "Si₂H₃F₃ + SiH₄ + 2 H₂O", "free_energy_at_25_C_kJ_per_mol": {"ωB97M-V": -103.4, "PBE0-D3(BJ)": -73.6, "r²SCAN-D4": -93.0, "LC-ωPBE-D3(BJ)": -83.5, "CCSD(T)": -96.5, "ωB97M-V in C-PCM": -98.9}, "energy_without_thermal_terms_by_ωB97M-V_kJ_per_mol": -150.8, "centre": "Si2", "centre's_charge": 1.65, "centre's_neighbours": [{"atoms": "Si2–Si5", "group": "SiH₄, which leaves", "length_ang": 4.093, "bond_order": 0, "charge": 0.59}, {"atoms": "Si2–F1", "group": "F", "length_ang": 1.608, "bond_order": 0.63, "charge": -0.57, "hydrogen_bonds_accepted": 0}, {"atoms": "Si2–F3", "group": "F", "length_ang": 1.627, "bond_order": 0.6, "charge": -0.6, "hydrogen_bonds_accepted": 0}, {"atoms": "Si2–Si4", "group": "SiH₃", "length_ang": 2.326, "bond_order": 0.93, "charge": 0.34}, {"atoms": "Si2–F6", "group": "F", "length_ang": 1.608, "bond_order": 0.64, "charge": -0.58, "hydrogen_bonds_accepted": 0}]}], "barrier": {"at_25_C_kJ_per_mol": {"ωB97M-V": 89.2, "PBE0-D3(BJ)": 91.8, "r²SCAN-D4": 79.6, "LC-ωPBE-D3(BJ)": 105.3, "CCSD(T)": 105.2, "ωB97M-V in C-PCM": 107.9}, "range_over_the_methods_kJ_per_mol": 28.3, "that_range_as_percent_of_ωB97M-V's_barrier": 32, "by_ωB97M-V_it_runs": "from the separate reactants to saddle 2", "its_parts_by_ωB97M-V_kJ_per_mol": {"energy_in_a_vacuum": 108.2, "the_continuum": -72.3, "zero_point_energy": 3.5, "thermal_enthalpy": -0.6, "minus_T_times_entropy": 50.4}, "the_same_rise_by_the_structures'_B3LYP-D4_kJ_per_mol": 115.9}, "rates": [{"celsius": 25, "barrier_by_ωB97M-V_kJ_per_mol": 89.2, "log10_of_the_rate_per_second_with_1_mol_per_L_of_etchant": {"ωB97M-V": -2.8, "PBE0-D3(BJ)": -3.3, "r²SCAN-D4": -1.2, "LC-ωPBE-D3(BJ)": -5.6, "CCSD(T)": -5.6, "ωB97M-V in C-PCM": -6.1}, "log10_of_the_dilute_rate_constant_from_the_separate_reactants_by_ωB97M-V_L_per_mol_s": -2.8}, {"celsius": 80, "barrier_by_ωB97M-V_kJ_per_mol": 98.7, "log10_of_the_rate_per_second_with_1_mol_per_L_of_etchant": {"ωB97M-V": -1.7, "PBE0-D3(BJ)": -2.1, "r²SCAN-D4": -0.3, "LC-ωPBE-D3(BJ)": -4.1, "CCSD(T)": -4.1, "ωB97M-V in C-PCM": -4.5}}], "net_reaction": {"about": "That bond's reaction with the neutral reagent, between separate molecules in the continuum with no explicit water, each at 1 mol/L but for water, which is pure. Against eight measured equilibria, ωB97M-V's net reactions are 28 kJ/mol (109%) too favourable for the four in which HF replaces a borate's OH, and 6 (47%) off on average for the rest. Against the NBS tables (Wagman et al., J. Phys. Chem. Ref. Data 11, Suppl. 2, 1982), ωB97M-V in SMD hydrates a lone HF 14 kJ/mol (43%) too weakly, and a water 4 kJ/mol (16%) too strongly, which by itself makes the side with HF too high.", "smiles": "F + F[Si](F)([SiH3])[SiH3] >> F[Si](F)(F)[SiH3] + [SiH4]", "free_energy_at_25_C_kJ_per_mol": {"ωB97M-V": -158.3, "PBE0-D3(BJ)": -135.7, "r²SCAN-D4": -154.2, "LC-ωPBE-D3(BJ)": -142.3, "CCSD(T)": -155.2, "ωB97M-V in C-PCM": -159.9}, "energy_without_thermal_terms_by_ωB97M-V_kJ_per_mol": -152.3}, "starts_in_the_search": 8874, "series": ["Si–SiH₃, with F or SiH₃ on the centre, in which what changes is the number of SiH₃ groups on the centre", "Si(SiH₃)–SiH₃, with H or F on the centre, in which what changes is the number of F groups on the centre", "Si(SiH₃)–SiH₃, with OH or F on the centre, in which what changes is the number of F groups on the centre", "MF₂ with two M′H₃ groups, one of which leaves, in which what changes is the elements M and M′", "Si(SiH₃)F₂–SiH₃ with each etchant"], "structures_ang": {"the separate cluster": ["F 0.910 0.989 1.767", "Si 0.670 0.075 0.439", "F 2.112 -0.649 0.212", "Si 0.292 1.518 -1.384", "Si -0.909 -1.588 0.980", "H 1.452 2.432 -1.536", "H -0.944 2.298 -1.127", "H 0.124 0.700 -2.611", "H -2.196 -0.929 1.316", "H -0.420 -2.374 2.141", "H -1.090 -2.474 -0.197"], "the reactants' complex": ["F 1.207 -0.563 -1.014", "Si 1.417 0.714 -0.008", "F 3.050 0.739 0.118", "Si 0.583 0.169 2.127", "Si 0.793 2.690 -1.126", "F -1.324 0.769 -0.173", "O -2.403 -1.375 -0.320", "O -0.306 -2.993 -0.706", "H -0.184 1.320 2.662", "H 1.719 -0.120 3.043", "H -0.288 -1.028 2.042", "H 0.059 2.358 -2.372", "H -0.060 3.514 -0.235", "H 2.013 3.466 -1.474", "H -1.796 -0.144 -0.225", "H -2.823 -1.605 0.525", "H -1.675 -2.047 -0.456", "H -0.357 -3.539 -1.507", "H 0.374 -2.324 -0.899"], "saddle 1": ["F 1.081 -0.602 -1.038", "Si 1.208 0.696 -0.030", "F 2.871 0.692 0.072", "Si 0.563 0.189 2.165", "Si 0.773 2.723 -1.123", "F -1.041 0.693 -0.203", "O -2.269 -1.315 -0.335", "O -0.367 -3.017 -0.718", "H -0.213 1.324 2.726", "H 1.741 -0.048 3.043", "H -0.286 -1.030 2.178", "H 0.066 2.470 -2.405", "H -0.077 3.584 -0.262", "H 2.031 3.460 -1.419", "H -1.690 -0.342 -0.258", "H -2.702 -1.491 0.519", "H -1.581 -2.056 -0.483", "H -0.449 -3.555 -1.521", "H 0.341 -2.374 -0.910"], "intermediate 1": ["F 1.068 -0.647 -1.054", "Si 0.999 0.691 -0.062", "F 2.703 0.704 0.102", "Si 0.536 0.237 2.198", "Si 0.835 2.773 -1.140", "F -0.876 0.632 -0.304", "O -2.262 -1.432 -0.232", "O -0.409 -2.999 -0.813", "H -0.243 1.361 2.788", "H 1.753 0.043 3.033", "H -0.302 -0.989 2.317", "H 0.193 2.615 -2.475", "H -0.023 3.690 -0.340", "H 2.147 3.448 -1.343", "H -1.746 -0.545 -0.232", "H -2.576 -1.596 0.676", "H -1.539 -2.168 -0.473", "H -0.542 -3.485 -1.644", "H 0.283 -2.334 -1.001"], "saddle 2": ["F 1.815 2.608 0.730", "Si 1.457 1.006 0.559", "F 2.878 0.440 1.099", "Si -0.479 0.805 1.838", "Si 1.223 -1.998 0.459", "F 1.448 0.997 -1.062", "O -1.769 1.481 -1.697", "O -0.748 -0.763 -1.862", "H -0.189 -0.152 2.932", "H -1.551 0.272 0.966", "H -0.927 2.098 2.431", "H 0.290 -3.152 0.153", "H 1.511 -2.254 1.916", "H 2.497 -2.482 -0.190", "H -2.162 1.758 -2.542", "H -2.495 1.507 -1.050", "H -1.221 0.205 -1.782", "H -0.138 -0.922 -1.065", "H -1.440 -1.451 -1.833"], "the products' complex": ["F 0.679 1.665 0.083", "Si -0.578 1.478 1.069", "F -1.604 2.567 0.429", "Si -1.700 -0.560 1.095", "Si -0.281 0.378 -2.862", "F -0.252 2.196 2.470", "O 2.166 -1.773 0.179", "O 1.142 -0.065 2.046", "H -1.781 -1.026 2.499", "H -3.066 -0.374 0.548", "H -0.950 -1.527 0.264", "H -0.802 -0.176 -4.136", "H 0.375 1.683 -3.117", "H -1.410 0.564 -1.918", "H 3.114 -1.636 0.026", "H 1.747 -1.548 -0.668", "H 0.697 -0.572 -2.278", "H 0.966 -0.559 2.861", "H 1.536 -0.716 1.412"]}, "run_times": ["search by a learned potential (OrbMol-v2) plus a model of solvation, 3 runs (8 to 19 atoms): 17 to 1,035 s each on 16 vCPUs (AMD EPYC).", "convergence of saddles, with the descents to their ends, by B3LYP-D4 in C-PCM water, in PySCF, 2 runs (19 atoms): 249 to 640 s each on 8 vCPUs (AMD EPYC).", "relaxation of the lowest candidates by B3LYP-D4 in C-PCM water, in PySCF, 4 runs (19 atoms): 32 to 304 s each on 8 vCPUs (AMD EPYC, Intel Xeon).", "vibrations by B3LYP-D4 in C-PCM water, in PySCF, 5 runs (19 atoms): 227 to 295 s each on 16 vCPUs (AMD EPYC, Intel Xeon).", "relaxation of the lowest candidates by B3LYP-D4 in C-PCM water, in PySCF, 5 runs (2 to 11 atoms): 12 to 59 s each on 4 vCPUs (AMD EPYC).", "vibrations by B3LYP-D4 in C-PCM water, in PySCF, 5 runs (2 to 11 atoms): 7 to 132 s each on 4 vCPUs (AMD EPYC, Intel Xeon).", "search by a learned potential (OrbMol-v2) plus a model of solvation, 3 runs (2 to 8 atoms): 11 to 22 s each on 4 vCPUs (AMD EPYC).", "def2-TZVPD single points in PySCF, in four functionals in SMD water, and in ωB97M-V also in C-PCM and a vacuum, 10 runs (2 to 19 atoms): 11 to 461 s each on 4 vCPUs (AMD EPYC, Intel Xeon)."]}